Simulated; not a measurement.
{"formula": "C14H12N4O5", "space_group": "P-1", "property": "orbital make-up of the electronic states", "method": {"name": "r²SCAN+rVV10, with Löwdin's projections of the states", "program": "our DFT code", "known_error": "In our tests on 61 crystals, our DFT code and VASP agreed within 0.05 eV on a centre and 1 point on a share nine times in ten, but another choice of orbitals often changes a share by 10 to 60% of itself, and typically moves a centre by 0.1 eV, or by 0.3 for an early metal's d and 0.7 for a metal's p."}, "notes": ["Our DFT code projects the states on free atoms' orbitals, made orthogonal by Löwdin's method, and our own script averages over energy, so counts and shares are approximate.", "A shell's centre is the mean energy of the middle 80% of its filled states, over all its element's atoms, and its marks are the means around their 10% and 90% points. Its count includes its share of the bonds, so a formally empty shell has one too.", "What a shell has below the lowest energy that is counted, as in the 2s bands of N, O and F, is left out, so its count can be short.", "Energies are from the valence-band top, and states are counted down to −12 eV. A shell may have gaps between its marks, so its centre is a mean and needn't be a level. Weight in a distant band can pull a mark far out, and the centre too.", "The shares of the highest filled and the lowest empty state are means over any states that are degenerate with them. Those within 0.3 eV can differ, since a flatter band nearby can outweigh that state.", "The rest of the states lies in shells that aren't named, such as most elements' outer s, or in no orbital, as between the atoms."], "caution": "The crystal's structure or ground state is in some doubt; see the notes after the results.", "values": {"filled_shells": {"C 2p": {"electrons_per_atom": 2.7, "centre_eV": -5.29, "lower_mark_eV": -9.4, "upper_mark_eV": -1.5}, "H 1s": {"electrons_per_atom": 0.6, "centre_eV": -6.02, "lower_mark_eV": -9.7, "upper_mark_eV": -3.1}, "O 2p": {"electrons_per_atom": 4.3, "centre_eV": -4.24, "lower_mark_eV": -8.8, "upper_mark_eV": -1.8}, "N 2p": {"electrons_per_atom": 2.5, "centre_eV": -6.58, "lower_mark_eV": -9.5, "upper_mark_eV": -1.4}}, "shares_within_0.3_eV_of_the_valence_band_top_percent": {"C 2p": 56, "N 2p": 25, "O 2p": 17, "H 1s": 1, "the rest": 1}, "shares_within_0.3_eV_of_the_conduction_band_bottom_percent": {"O 2p": 39, "C 2p": 30, "N 2p": 27, "the rest": 3}, "shares_of_the_highest_filled_state_percent": {"C 2p": 54, "N 2p": 26, "O 2p": 17, "H 1s": 1, "the rest": 1}, "shares_of_the_lowest_empty_state_percent": {"O 2p": 40, "C 2p": 30, "N 2p": 27, "the rest": 3}}, "structure": {"cell": {"a": 6.848, "b": 7.488, "c": 14.153, "alpha": 97.89, "beta": 97.43, "gamma": 108.68}, "sites": [["C", "2i", 0.0023, 0.1792, 0.2621], ["C", "2i", 0.0264, 0.0464, 0.3194], ["C", "2i", 0.0529, 0.1477, 0.7173], ["C", "2i", 0.0941, 0.8842, 0.833], ["C", "2i", 0.1553, 0.2131, 0.8132], ["C", "2i", 0.175, 0.0824, 0.8753], ["C", "2i", 0.3001, 0.7317, 0.1391], ["C", "2i", 0.317, 0.603, 0.1983], ["C", "2i", 0.3578, 0.733, 0.5968], ["C", "2i", 0.3621, 0.0654, 0.1134], ["C", "2i", 0.372, 0.9297, 0.1759], ["C", "2i", 0.4084, 0.6708, 0.2962], ["C", "2i", 0.4606, -0.0039, 0.2755], ["C", "2i", 0.4807, 0.866, 0.3347], ["H", "2i", 0.0359, 0.2494, 0.6725], ["H", "2i", 0.0597, 0.3307, 0.2934], ["H", "2i", 0.1154, 0.7839, 0.8778], ["H", "2i", 0.2169, 0.7719, 0.5887], ["H", "2i", 0.2348, 0.6821, 0.0624], ["H", "2i", 0.2618, 0.4506, 0.1684], ["H", "2i", 0.315, 0.5784, 0.5899], ["H", "2i", 0.3388, 0.2811, 0.9971], ["H", "2i", 0.439, 0.2182, 0.1436], ["H", "2i", 0.4252, 0.5713, 0.3431], ["H", "2i", 0.4469, 0.7809, 0.5407], ["H", "2i", 0.4456, 0.0832, 0.5898], ["O", "2i", 0.1833, -0.0054, 0.4611], ["O", "2i", 0.1931, 0.2847, 0.4529], ["O", "2i", 0.2194, 0.5211, 0.7877], ["O", "2i", 0.3206, 0.4822, 0.9324], ["O", "2i", 0.4822, 0.8132, 0.6917], ["N", "2i", 0.1404, 0.1127, 0.4175], ["N", "2i", 0.2354, 0.4165, 0.8456], ["N", "2i", 0.267, 0.1378, 0.9697], ["N", "2i", 0.2686, 0.0031, 0.0241]], "relaxed_in": "r²SCAN+rVV10", "starting_structure": "a measured one from the Crystallography Open Database"}, "ground_state": {"method": "r²SCAN+rVV10", "program": "our DFT code", "energy_above_hull_meV_per_atom": 441, "magnetic_order": "none"}, "notes_on_the_results": {"notes": ["The remaining notes are on the crystal's structure and ground state.", "In our tests on crystals of molecules, so narrow a gap in r²SCAN+rVV10 was typically 25 to 40% narrower than HSE06's, which may itself be too narrow."]}, "run_times": {"this_property": ["Our DFT code, r²SCAN+rVV10 single point with density of states (70 atoms, 48 k-points, 288-point k-mesh for the density of states): 7.0 min on 16 vCPUs (Intel Xeon)."]}}